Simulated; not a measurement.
{"formula": "BaGeO3", "space_group": "P2_12_12_1", "property": "point defect", "of": {"defect": "Sb on Ge's site"}, "method": {"name": "DD-RSH-CAM supercell at one k-point, with the atoms held where r²SCAN left them after a search in PBEsol, and corrected for its size", "program": "VASP 6.6.1, with our DFT code for the band gap and the permittivities, and pydefect 0.10.1 for the correction", "known_error": "Seventeen donors' levels were 0.19 eV from measured ones on average, but the six deeper than 0.1 eV were 0.4 off and the worst 1.7."}, "notes": ["Charges from +1 to −1 were calculated, in a supercell of 80 atoms whose images lie 10.9 Å apart. There, at one mean-value k-point, away from Γ, VASP relaxed nine defect structures with PBEsol, and then, with r²SCAN, the best at each charge that the defect held. A relaxation stops, often at its first step in the second functional, once it is predicted to gain under 4 meV more in the first or 8 meV in the second, and that gain is counted. One that runs out of steps may have up to 50 meV left. The size correction (after Kumagai and Oba) uses a static permittivity of 10.2 to 11.7 by axis.", "Only the nearest neighbours are listed, so longer bonds may be left out.", "The remaining notes are on the crystal's structure and ground state.", "A real form can lie above another if it is made at high pressure or temperature. DFT can also misrank two forms, as r²SCAN puts rutile above anatase, and hcp Co above bcc.", "The gap in r²SCAN is typically 20 to 30% too narrow, by our tests."], "caution": "Some of these results are doubtful; see the notes after them.", "values": {"host_band_gap_eV": 7.62, "stable_charges": [1, 0, -1], "transition_levels": [{"charges": "+1/0", "above_valence_band_eV": 5.36, "below_conduction_band_eV": 2.27}, {"charges": "0/-1", "above_valence_band_eV": 5.52, "below_conduction_band_eV": 2.1}]}, "structure": {"cell": {"a": 4.625, "b": 5.735, "c": 12.875}, "sites": [["Ba", "4a", 0.2237, 0.1828, 0.3606], ["Ge", "4a", 0.1742, 0.8074, 0.5762], ["O", "4a", 0.2099, 0.2865, 0.9492], ["O", "4a", 0.2368, 0.1026, 0.5884], ["O", "4a", 0.2443, 0.6156, 0.6757]], "relaxed_in": "r²SCAN", "starting_structure": "a calculated one from the Materials Project"}, "ground_state": {"method": "r²SCAN", "program": "our DFT code", "energy_above_hull_meV_per_atom": 15, "magnetic_order": "none"}, "notes_on_the_results": {"notes": ["VASP then ran DD-RSH-CAM on three of the defect's structures and on the perfect cell, with the atoms held. Those are the states that were stable in r²SCAN or might become so, and the hybrid hasn't tested any other charge. The valence-band top is the perfect cell's highest level, moved by r²SCAN's step from its k-point to the true top, and the gap of 7.6 eV is DD-RSH-CAM's by our DFT code. DD-RSH-CAM's share of exact exchange falls from 100% at short range to 32% at long range, which is the inverse of the crystal's electronic permittivity, and is half way between at 0.4 Å.", "As the Fermi level rises through the gap, the defect's charge goes from +1 to 0, then −1. (+1/0) lies 5.36 eV above the valence-band top and 2.27 eV below the conduction-band bottom. (0/−1) lies 5.52 eV above the valence-band top and 2.10 eV below the conduction-band bottom.", "Counting from the valence-band top, the study from r²SCAN's energies, in HSE06's gap of 5.5 eV, has (+1/0) at 3.50 eV; (0/−1) at 3.81 eV. That puts (+1/0) 1.98 eV and (0/−1) 1.68 eV below HSE06's conduction-band bottom.", "At a charge of +1, it has 4 O at 1.86 to 1.96 Å, where Ge had 4 O at 1.72 to 1.81 Å, and lies 0.3 Å off the site. At a charge of 0, with one unpaired electron and 78% of the atoms' spin on two O, it has 4 O at 1.97 to 2.01 Å, where Ge had 4 O at 1.72 to 1.81 Å, and lies 0.4 Å off the site. At a charge of −1, it has 4 O at 2.04 to 2.08 Å, where Ge had 4 O at 1.72 to 1.81 Å, and lies 0.5 Å off the site, and one O atom has moved 0.7 Å away from the defect's site.", "At a charge of 0, DD-RSH-CAM leaves a force of 1.7 eV/Å, net of any in the perfect cell, on an atom, so that state might gain up to some tenths of an eV by relaxing.", "The charge 0 is stable by only 0.08 eV, which is within this method's error, so it may not be stable at all. In our tests on nine oxides of Zn, Cd or main-group metals, DD-RSH-CAM's gap was always wider than the measured one, by 0.7 eV on average. So this gap may be too wide, and levels may lie nearer one edge or both than is given.", "The remaining notes are on the crystal's structure and ground state.", "The crystal lies 15 meV per atom above another structure of this formula, one from OQMD in space group C2/c."]}, "run_times": {"this_property": ["Our DFT code, r²SCAN DFPT permittivity and Born charges with their ground state (20 atoms, 24 k-points, further k-points of its own for the field's response): 22 s on 16 vCPUs (AMD EPYC).", "Our DFT code, RPA@r²SCAN dielectric matrix at one q-point with its ground state (20 atoms, 4 k-points, 1,425 empty bands, 150 eV screening cutoff): 1.9 min on 16 vCPUs (AMD EPYC).", "Our DFT code, DD-RSH-CAM single point (20 atoms, 18 k-points): 62 s on 16 vCPUs (AMD EPYC).", "Our DFT code, DD-RSH-CAM's screened stand-in single point with band energies (20 atoms, 18 k-points, bands at 2 k-points): 1.8 min on 16 vCPUs (AMD EPYC).", "Our DFT code, r²SCAN single point (20 atoms, 24 k-points): 19 s on 4 vCPUs (Intel Xeon 6975P-C).", "Our DFT code, HSE06 single point with band energies (20 atoms, 18 k-points, bands at 2 k-points): 2.7 min on 16 vCPUs (Intel Xeon).", "Our DFT code, r²SCAN single point with band energies (20 atoms, 64 k-points, bands at 4 k-points): 25 s on 4 vCPUs (Intel Xeon 6975P-C).", "Our DFT code, r²SCAN DFPT Γ-point phonons, permittivity and Born charges with their ground state (20 atoms, 24 k-points, further k-points of its own for the field's response): 7.3 min on 4 vCPUs (Intel Xeon Platinum 8259CL).", "pydefect, finite-size charge corrections, 10 runs: 2 to 3 s each on 4 vCPUs, summing to 25 s.", "Its runs, timed or not, include those on the perfect crystal, and the semilocal search for the defect's structures."]}}